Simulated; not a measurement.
{"material": "amorphous CaHfO₃ on 4H-SiC", "family": "amorphous insulators on GaN and silicon carbide", "design": {"channel": "4H-SiC", "host": "Ca", "guest": "Hf", "share": 0.5, "nitrogen": 0}, "what": "band alignment of amorphous CaHfO₃ on 4H-SiC(0001)", "method": "The line-up is the mean of 10 stacks in r²SCAN, and the insulator's edges are the median of 6 vibrating cells in dielectric-dependent PBE0. All were quenched with the learned potential PET-MAD. The channel's edges are HSE06's, with spin–orbit coupling. The code is our DFT code, but for the channel's lattice and spin–orbit shift and the permittivity, which are VASP's. The interfaces are abrupt, with no interlayer. A stack has a gap if r²SCAN gives it over 0.3 eV at its one k-point. The others are averaged in, and the barriers are unsound if they are the majority. The optical permittivity is from r²SCAN in VASP.", "check_against_measurements": {"summary": "Barriers for holes were compared with 18 photoemission values from three groups, mostly of simple oxides on GaN. A change of insulator within one group's values was 0.63 eV off, against 1.03 eV for predicting no change, but among the metal oxides alone it was hardly better than predicting no change. Barriers for electrons failed the same check (1.6 eV off, no better than no change), and oxynitrides, the interface's own dipole and the other properties are unchecked.", "properties": {"barrier for holes": {"bar": "missed, with an error in a change of 0.63 eV, where 0.5 was allowed and predicting no change gives 1.03", "least_change_taken_as_resolved": "0.65 eV"}}, "failed": {"barrier for electrons": "an error in a change of 1.63 eV, against a bar of 0.50 and 1.60 for predicting no change"}}, "known_limit": "Against 12 measured cases on GaN and SiC, ten of this method's conduction edges were within about 0.8 eV, as often high as low. MgO's was about 3 eV too low, and that of an oxide of Al and Ti 1.5 eV too high. So a change in the barrier for electrons between insulators was no better than predicting none.", "caveats": ["By our own rule, a cell is partly crystallised if its cations' strongest Bragg peak is over half a perfect crystal's. Glassy ones have 0.15 to 0.4 of it, and some lie between.", "The hybrid's gaps of these glasses can miss those of real films by about 2 eV either way. Silica's is 9.9 eV against a measured 8.9 (Afanas'ev and Stesmans, 2000), and MgO's barriers on GaN are 2.3 eV for holes and 0.1 for electrons, against a measured 1.2 and 2.8 (Supardan and colleagues, 2019)."], "against_photoemission": "This very pair wasn't compared. In the check's Al₂Hf₂O₇ on 4H-SiC, the insulator's conduction edge over the channel's valence edge is 0.24 eV below one group's measured value, and the barrier for holes is 1.01 eV above one group's measured value. In the check's HfO₂ on 4H-SiC, the insulator's conduction edge over the channel's valence edge is 0.23 eV above one group's measured value, and the barrier for holes is 0.57 eV above one group's measured value. This design may miss by another amount.", "percent_of_stacks_with_a_gap": 100.0, "channel_gap_ev": 3.137, "values": {"electron_barrier_ev": 0.283, "hole_barrier_ev": 2.524, "insulator_gap_ev": 5.945, "density_g_cm3": 5.965, "optical_permittivity": 3.475}, "standard_errors_of_sampling": {"electron_barrier_ev": 0.17, "hole_barrier_ev": 0.152, "insulator_gap_ev": 0.109, "density_g_cm3": 0.09, "optical_permittivity": 0.061}, "partly_crystallised_but_counted_with_the_rest": {"stacks": "1 of 10", "cells_of_the_glass": "0 of 6"}, "definitions": "The barrier for holes is the channel's valence edge less the insulator's, and that for electrons is the insulator's conduction edge less the channel's. By our own rule, the glass's valence edge passes over one filled level for every 20 anions, which in oxides usually puts it 0.2 to 0.7 eV under the highest, and with nitrogen can put it further. Its conduction edge passes over up to as many empty levels that are spread over fewer than ten atoms.", "run_times": ["r²SCAN and HSE06 on the channel's crystal in our DFT code (8 atoms): 8 s on 16 vCPUs (Intel Xeon).", "melt, quench and vibrations of the glass with PET-MAD, 6 runs (105 atoms): 2,150 to 2,675 s each on 4 vCPUs (AMD EPYC).", "r²SCAN relaxation of the glass in our DFT code, 6 runs (105 atoms): 153 to 1,442 s each on 16 vCPUs (AMD EPYC, Intel Xeon).", "levels of the glass in our DFT code, once with HSE06 and twice with dielectric-dependent PBE0, 6 runs (105 atoms): 426 to 1,017 s each on 16 vCPUs (AMD EPYC, Intel Xeon).", "melt and quench of the insulator on the channel with PET-MAD, 10 runs (275 atoms): 620 to 1,022 s each on 16 vCPUs (AMD EPYC, Intel Xeon).", "r²SCAN relaxation of the stack in our DFT code, 10 runs (371 atoms): 249 to 514 s each on 16 vCPUs (AMD EPYC, Intel Xeon)."]}